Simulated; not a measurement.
{"material": "Ru(0001) on ZrO₂(210) (polar orthorhombic hafnia structure)", "family": "metal films on oxides and halides", "design": {"metal": "Ru(0001)", "substrate": "o-ZrO2(210)"}, "interface": "Ru(0001) on ZrO₂(210) (polar orthorhombic hafnia structure)", "metal_structure": "hcp", "model": "A clean film on a clean face, at 0 K. It is strained to a common cell with at least six of its atoms to a layer, and never to a smaller one or a multiple of that, even where the two lattices match, so it usually meets the face at many different sites. The work of adhesion is the work to part them, or twice the metal's surface energy if that is less. The contact angle follows from it by the Young–Dupré equation.", "method": "r²SCAN+rVV10 with PAW at 450 eV, in the DFT code. The learned potential PET-MAD searched for the face's reconstruction and the film's placing, and DFT relaxed the lowest that it found, with the ceramic's lower half held and the film's outer layers rigid. There is no dipole correction. Each material's crystal and surface energy, and an insulator's band edges, were calculated once beforehand, and aren't among this design's timed runs.", "check_against_measurements": {"summary": "The work of adhesion was compared with published wetting, mostly read at second hand (Harding 1970, Ogino 1973, Li 1992, Gladkikh 2015, and others). Nearly all is of liquid drops, whose works were divided by 0.78, the median ratio of the liquids' measured tensions to the calculated surface energies. On 46 pairs, changes were 0.73 J/m² off, against 0.84 for predicting none, but changes of substrate alone were no better than predicting none, and Fe, Co and Ni on silica came out about 1 J/m² too low. So the least change is supported only for a change of metal. A single contact angle, fitted to all pairs, does better, at 0.60. Pairs that reacted in the laboratory were left out, though some are allowed here, such as Ti on MgO. The angle was not scored, and the height and the barrier are unchecked. Three pairs that were found later, on Y₂O₃ and BaTiO₃, were missed by 0.4 to 0.6 J/m², and leave those figures nearly as they are. Only 16 of the listed crystals were compared, so the rest are unchecked, as are films of Sb, Bi and compounds.", "properties": {"work of adhesion": {"bar": "missed, with an error in a change of 0.73 J/m² where at most 0.45 was allowed, and 73% of signs right where 80% were needed", "least_change_taken_as_resolved": "0.8 J/m²"}}, "failed": {"a work of adhesion's change between two substrates": "an error in a change of 0.68 J/m², against a bar of 0.45 and 0.60 for predicting no change"}}, "known_limit": "The work to part is the strained film's, while the metal's surface energy is the unstrained one. The contact angle, the cap on the work of adhesion and any interface energy therefore mix the two, and may be biased where the strain changes the film's area by over 5%, as it does in this cell. The size of that bias wasn't calculated.", "work_of_adhesion_J_per_m2": 1.34, "work_to_part_J_per_m2": 1.34, "work_to_part_before_sides_relax_J_per_m2": 1.75, "work_to_part_by_PET_MAD_J_per_m2": 0.82, "given_back_as_sides_relax_J_per_m2": {"film": 0.07, "ceramic": 0.33}, "contact_angle_degrees": 126, "metal_surface_energy_J_per_m2": 3.24, "ceramic_surface_energy_mean_of_both_faces_J_per_m2": 1.75, "first_layer_above_highest_ceramic_atom_angstrom": 1.8, "first_layer_to_nearest_ceramic_atom": {"Ru–O": {"least_angstrom": 2.05, "mean_angstrom": 2.86, "film_atoms": 20, "film_atoms_near_the_least": 5, "near_means_within_angstrom": 0.35}, "Ru–Zr": {"least_angstrom": 2.7, "mean_angstrom": 3.37, "film_atoms": 20, "film_atoms_near_the_least": 5, "near_means_within_angstrom": 0.35}}, "in_the_top_angstrom_of_a_cell_of_the_bare_face": "4 O and 2 Zr", "area_angstrom2": 116.1, "film_principal_strains": [-0.0222, -0.0569], "angle_as_laid_between_film_shortest_in_plane_bond_and_face_shortest_repeat_degrees": 0.0, "k_mesh": [5, 1, 1], "electron_barrier_with_HSE06_edges_eV": 2.35, "ceramic_HSE06_gap_on_its_mesh_eV": 5.52, "barrier_range_over_the_middle_atoms_eV": 0.74, "barrier_definition": "The bulk's HSE06 conduction edge, lined up on the electrostatic potential at the slab's middle atoms, less the slab's r²SCAN+rVV10 Fermi level. The range is the span of those atoms' line-ups. That span is between single sites of a thin, relaxed slab, and isn't the mean's error. In 173 test designs the innermost atoms alone moved the mean by at most about 0.25 eV.", "bulk_HSE06_and_r2SCAN_edges_seconds_on_16_CPUs": 137, "crystals": ["ZrO₂ is indexed in Pca21, with a = 5.271 Å, b = 5.061 Å, c = 5.084 Å, as DFT relaxed it. It started from the Materials Project's entry mp-556605, which PET-MAD relaxed first."], "structure_relaxed_by_PET_MAD": {"cell_angstrom": [[0.0, 5.084, 0.0], [-22.826, 0.0, 0.0], [0.0, 0.0, 28.438]], "elements": ["O", "O", "Zr", "Zr", "Zr", "Zr", "O", "O", "O", "O", "O", "O", "O", "O", "O", "O", "O", "O", "Zr", "Zr", "Zr", "Zr", "O", "O", "O", "O", "Zr", "Zr", "Zr", "Zr", "O", "O", "O", "O", "O", "O", "O", "O", "O", "O", "O", "O", "Zr", "Zr", "Zr", "Zr", "O", "O", "O", "O", "Zr", "Zr", "Zr", "Zr", "O", "O", "O", "O", "O", "O", "O", "O", "O", "O", "O", "O", "Zr", "Zr", "Zr", "Zr", "O", "O", "O", "O", "Zr", "Zr", "Zr", "Zr", "O", "O", "O", "O", "O", "O", "O", "O", "O", "O", "O", "O", "Zr", "Zr", "Zr", "Zr", "O", "O", "Ru", "Ru", "Ru", "Ru", "Ru", "Ru", "Ru", "Ru", "Ru", "Ru", "Ru", "Ru", "Ru", "Ru", "Ru", "Ru", "Ru", "Ru", "Ru", "Ru", "Ru", "Ru", "Ru", "Ru", "Ru", "Ru", "Ru", "Ru", "Ru", "Ru", "Ru", "Ru", "Ru", "Ru", "Ru", "Ru", "Ru", "Ru", "Ru", "Ru", "Ru", "Ru", "Ru", "Ru", "Ru", "Ru", "Ru", "Ru", "Ru", "Ru", "Ru", "Ru", "Ru", "Ru", "Ru", "Ru", "Ru", "Ru", "Ru", "Ru", "Ru", "Ru", "Ru", "Ru", "Ru", "Ru", "Ru", "Ru", "Ru", "Ru", "Ru", "Ru", "Ru", "Ru", "Ru", "Ru", "Ru", "Ru", "Ru", "Ru"], "positions_angstrom": [[-1.14, 0.905, 5.537], [-12.553, 0.905, 5.537], [-11.19, 2.089, 6.309], [-22.603, 2.089, 6.309], [-5.427, 0.148, 6.143], [-16.84, 0.148, 6.143], [-6.975, 1.186, 5.5], [-18.388, 1.186, 5.5], [-3.834, 1.357, 6.306], [-15.247, 1.357, 6.306], [-3.708, 3.948, 6.546], [-15.121, 3.948, 6.546], [-9.582, 0.937, 6.485], [-20.995, 0.937, 6.485], [-9.53, 3.463, 6.622], [-20.943, 3.463, 6.622], [-6.193, 3.498, 6.89], [-17.606, 3.498, 6.89], [-7.883, 2.297, 6.917], [-19.296, 2.297, 6.917], [-2.206, 0.11, 7.046], [-13.618, 0.11, 7.046], [-0.918, 3.475, 7.254], [-12.331, 3.475, 7.254], [-5.745, 0.954, 7.963], [-17.158, 0.954, 7.963], [-4.341, 2.63, 7.973], [-15.754, 2.63, 7.973], [-9.827, 4.919, 8.22], [-21.24, 4.919, 8.22], [-0.275, 0.998, 8.043], [-11.688, 0.998, 8.043], [-8.247, 1.211, 8.626], [-19.659, 1.211, 8.626], [-8.144, 3.771, 8.846], [-19.556, 3.771, 8.846], [-2.832, 1.285, 8.72], [-14.245, 1.285, 8.72], [-2.765, 3.809, 9.026], [-14.178, 3.809, 9.026], [-10.61, 3.28, 9.332], [-22.022, 3.28, 9.332], [-1.084, 2.549, 9.271], [-12.496, 2.549, 9.271], [-6.64, 0.007, 9.559], [-18.053, 0.007, 9.559], [-5.507, 3.253, 9.575], [-16.92, 3.253, 9.575], [-10.089, 0.739, 10.321], [-21.49, 0.757, 10.317], [-8.914, 2.495, 10.356], [-20.317, 2.504, 10.358], [-2.999, 0.049, 10.604], [-14.427, 0.019, 10.611], [-4.895, 0.757, 10.584], [-16.313, 0.755, 10.589], [-1.351, 1.302, 10.906], [-12.777, 1.274, 10.903], [-1.234, 3.85, 11.147], [-12.677, 3.809, 11.15], [-7.374, 1.228, 11.078], [-18.798, 1.217, 11.094], [-7.286, 3.762, 11.286], [-18.666, 3.766, 11.299], [-3.76, 3.544, 11.862], [-15.217, 3.476, 11.868], [-5.631, 2.462, 11.637], [-17.056, 2.44, 11.657], [-11.15, -0.01, 11.919], [-22.542, 0.042, 11.93], [-9.812, 3.421, 11.987], [-21.118, 3.488, 12.028], [-3.142, 0.928, 12.683], [-14.511, 0.767, 12.686], [-1.903, 2.654, 12.771], [-13.316, 2.552, 12.761], [-7.566, 4.912, 12.947], [-18.983, 4.904, 12.967], [-9.345, 0.87, 13.036], [-20.72, 0.932, 13.043], [-5.957, 1.028, 13.238], [-17.33, 0.959, 13.23], [-5.883, 3.58, 13.374], [-17.376, 3.524, 13.457], [-0.38, 1.39, 13.306], [-11.815, 1.304, 13.324], [-0.317, 3.866, 13.575], [-11.8, 3.791, 13.615], [-8.402, 3.614, 14.335], [-19.899, 3.804, 14.617], [-10.179, 2.545, 13.875], [-21.576, 2.597, 13.885], [-4.353, 4.797, 13.74], [-15.755, 4.685, 13.755], [-2.962, 3.4, 14.386], [-14.534, 3.064, 14.342], [-23.898, 5.108, 16.522], [-23.889, 7.621, 16.517], [-26.216, 6.354, 16.509], [-28.478, 5.106, 16.497], [-26.149, 8.885, 16.389], [-28.481, 7.634, 16.484], [-30.757, 6.362, 16.526], [-33.04, 5.12, 16.52], [-30.778, 8.912, 16.326], [-33.05, 7.641, 16.603], [-35.291, 6.379, 16.508], [-37.615, 5.151, 16.513], [-35.286, 8.936, 16.492], [-37.574, 7.68, 16.329], [-39.89, 6.378, 16.462], [-42.178, 5.1, 16.442], [-39.892, 8.922, 16.482], [-42.187, 7.654, 16.42], [-44.47, 6.358, 16.532], [-44.492, 8.932, 16.548], [-23.128, 6.374, 18.627], [-23.124, 8.916, 18.623], [-25.411, 7.648, 18.625], [-27.696, 6.378, 18.611], [-25.419, 5.096, 18.586], [-27.68, 8.918, 18.578], [-29.971, 7.662, 18.594], [-32.242, 6.373, 18.655], [-29.974, 5.098, 18.618], [-32.226, 8.928, 18.629], [-34.55, 7.654, 18.644], [-36.824, 6.39, 18.605], [-34.535, 5.108, 18.616], [-36.821, 8.916, 18.572], [-39.086, 7.646, 18.583], [-41.392, 6.379, 18.545], [-39.111, 5.108, 18.589], [-41.387, 8.916, 18.597], [-43.655, 7.642, 18.602], [-43.648, 5.107, 18.664], [-23.9, 5.106, 20.81], [-23.9, 7.648, 20.81], [-26.182, 6.377, 20.81], [-28.465, 5.106, 20.81], [-26.182, 8.919, 20.81], [-28.465, 7.648, 20.81], [-30.747, 6.377, 20.81], [-33.03, 5.106, 20.81], [-30.747, 8.919, 20.81], [-33.03, 7.648, 20.81], [-35.312, 6.377, 20.81], [-37.595, 5.106, 20.81], [-35.312, 8.919, 20.81], [-37.595, 7.648, 20.81], [-39.878, 6.377, 20.81], [-42.16, 5.106, 20.81], [-39.878, 8.919, 20.81], [-42.16, 7.648, 20.81], [-44.443, 6.377, 20.81], [-44.443, 8.919, 20.81], [-23.139, 6.377, 22.938], [-23.139, 8.919, 22.938], [-25.421, 7.648, 22.938], [-27.704, 6.377, 22.938], [-25.421, 5.106, 22.938], [-27.704, 8.919, 22.938], [-29.987, 7.648, 22.938], [-32.269, 6.377, 22.938], [-29.987, 5.106, 22.938], [-32.269, 8.919, 22.938], [-34.552, 7.648, 22.938], [-36.834, 6.377, 22.938], [-34.552, 5.106, 22.938], [-36.834, 8.919, 22.938], [-39.117, 7.648, 22.938], [-41.399, 6.377, 22.938], [-39.117, 5.106, 22.938], [-41.399, 8.919, 22.938], [-43.682, 7.648, 22.938], [-43.682, 5.106, 22.938]]}, "structure_relaxed_by_DFT": {"cell_angstrom": [[0.0, 5.084, 0.0], [-22.826, 0.0, 0.0], [0.0, 0.0, 28.438]], "elements": ["O", "O", "Zr", "Zr", "Zr", "Zr", "O", "O", "O", "O", "O", "O", "O", "O", "O", "O", "O", "O", "Zr", "Zr", "Zr", "Zr", "O", "O", "O", "O", "Zr", "Zr", "Zr", "Zr", "O", "O", "O", "O", "O", "O", "O", "O", "O", "O", "O", "O", "Zr", "Zr", "Zr", "Zr", "O", "O", "O", "O", "Zr", "Zr", "Zr", "Zr", "O", "O", "O", "O", "O", "O", "O", "O", "O", "O", "O", "O", "Zr", "Zr", "Zr", "Zr", "O", "O", "O", "O", "Zr", "Zr", "Zr", "Zr", "O", "O", "O", "O", "O", "O", "O", "O", "O", "O", "O", "O", "Zr", "Zr", "Zr", "Zr", "O", "O", "Ru", "Ru", "Ru", "Ru", "Ru", "Ru", "Ru", "Ru", "Ru", "Ru", "Ru", "Ru", "Ru", "Ru", "Ru", "Ru", "Ru", "Ru", "Ru", "Ru", "Ru", "Ru", "Ru", "Ru", "Ru", "Ru", "Ru", "Ru", "Ru", "Ru", "Ru", "Ru", "Ru", "Ru", "Ru", "Ru", "Ru", "Ru", "Ru", "Ru", "Ru", "Ru", "Ru", "Ru", "Ru", "Ru", "Ru", "Ru", "Ru", "Ru", "Ru", "Ru", "Ru", "Ru", "Ru", "Ru", "Ru", "Ru", "Ru", "Ru", "Ru", "Ru", "Ru", "Ru", "Ru", "Ru", "Ru", "Ru", "Ru", "Ru", "Ru", "Ru", "Ru", "Ru", "Ru", "Ru", "Ru", "Ru", "Ru", "Ru"], "positions_angstrom": [[-1.14, 0.905, 5.537], [-12.553, 0.905, 5.537], [-11.19, 2.089, 6.309], [-22.603, 2.089, 6.309], [-5.427, 0.148, 6.143], [-16.84, 0.148, 6.143], [-6.975, 1.186, 5.5], [-18.388, 1.186, 5.5], [-3.834, 1.357, 6.306], [-15.247, 1.357, 6.306], [-3.708, 3.948, 6.546], [-15.121, 3.948, 6.546], [-9.582, 0.937, 6.485], [-20.995, 0.937, 6.485], [-9.53, 3.463, 6.622], [-20.943, 3.463, 6.622], [-6.193, 3.498, 6.89], [-17.606, 3.498, 6.89], [-7.883, 2.297, 6.917], [-19.296, 2.297, 6.917], [-2.206, 0.11, 7.046], [-13.618, 0.11, 7.046], [-0.918, 3.475, 7.254], [-12.331, 3.475, 7.254], [-5.745, 0.954, 7.963], [-17.158, 0.954, 7.963], [-4.341, 2.63, 7.973], [-15.754, 2.63, 7.973], [-9.827, 4.919, 8.22], [-21.24, 4.919, 8.22], [-0.275, 0.998, 8.043], [-11.688, 0.998, 8.043], [-8.247, 1.211, 8.626], [-19.659, 1.211, 8.626], [-8.144, 3.771, 8.846], [-19.556, 3.771, 8.846], [-2.832, 1.285, 8.72], [-14.245, 1.285, 8.72], [-2.765, 3.809, 9.026], [-14.178, 3.809, 9.026], [-10.61, 3.28, 9.332], [-22.022, 3.28, 9.332], [-1.084, 2.549, 9.271], [-12.496, 2.549, 9.271], [-6.64, 0.007, 9.559], [-18.053, 0.007, 9.559], [-5.507, 3.253, 9.575], [-16.92, 3.253, 9.575], [-10.098, 0.742, 10.3], [-21.492, 0.75, 10.299], [-8.915, 2.492, 10.358], [-20.315, 2.494, 10.358], [-2.997, 0.047, 10.606], [-14.424, 0.031, 10.611], [-4.892, 0.755, 10.562], [-16.317, 0.764, 10.566], [-1.343, 1.288, 10.885], [-12.774, 1.281, 10.897], [-1.231, 3.836, 11.13], [-12.679, 3.822, 11.139], [-7.374, 1.23, 11.072], [-18.799, 1.217, 11.088], [-7.278, 3.767, 11.284], [-18.648, 3.768, 11.296], [-3.757, 3.523, 11.843], [-15.225, 3.501, 11.858], [-5.632, 2.458, 11.638], [-17.048, 2.436, 11.665], [-11.145, 0.001, 11.923], [-22.539, 0.008, 11.92], [-9.814, 3.431, 11.957], [-21.091, 3.479, 12.024], [-3.129, 0.901, 12.655], [-14.557, 0.829, 12.655], [-1.916, 2.628, 12.75], [-13.318, 2.569, 12.749], [-7.56, 4.915, 12.947], [-18.995, 4.884, 12.969], [-9.345, 0.873, 13.008], [-20.727, 0.905, 13.006], [-5.917, 1.007, 13.194], [-17.343, 0.962, 13.21], [-5.877, 3.562, 13.385], [-17.38, 3.53, 13.485], [-0.387, 1.358, 13.275], [-11.825, 1.318, 13.32], [-0.321, 3.831, 13.562], [-11.796, 3.81, 13.605], [-8.408, 3.611, 14.283], [-19.957, 3.798, 14.631], [-10.183, 2.553, 13.85], [-21.601, 2.538, 13.86], [-4.346, 4.774, 13.721], [-15.764, 4.711, 13.734], [-2.956, 3.351, 14.371], [-14.484, 3.148, 14.335], [-23.884, 5.132, 16.444], [-23.888, 7.645, 16.464], [-26.2, 6.375, 16.452], [-28.488, 5.115, 16.458], [-26.155, 8.908, 16.362], [-28.481, 7.652, 16.432], [-30.747, 6.371, 16.489], [-33.022, 5.125, 16.472], [-30.778, 8.916, 16.267], [-33.042, 7.653, 16.555], [-35.298, 6.384, 16.454], [-37.595, 5.156, 16.468], [-35.29, 8.949, 16.41], [-37.578, 7.683, 16.299], [-39.88, 6.389, 16.413], [-42.164, 5.107, 16.406], [-39.886, 8.926, 16.433], [-42.176, 7.668, 16.376], [-44.447, 6.38, 16.489], [-44.447, 8.959, 16.5], [-23.125, 6.39, 18.536], [-23.118, 8.932, 18.556], [-25.404, 7.659, 18.584], [-27.685, 6.39, 18.542], [-25.411, 5.121, 18.524], [-27.689, 8.933, 18.55], [-29.964, 7.665, 18.55], [-32.241, 6.385, 18.607], [-29.967, 5.111, 18.566], [-32.244, 8.934, 18.605], [-34.541, 7.661, 18.589], [-36.824, 6.387, 18.559], [-34.535, 5.118, 18.524], [-36.819, 8.928, 18.542], [-39.099, 7.655, 18.554], [-41.382, 6.388, 18.498], [-39.103, 5.113, 18.525], [-41.379, 8.929, 18.556], [-43.656, 7.652, 18.574], [-43.653, 5.124, 18.626], [-23.894, 5.117, 20.734], [-23.894, 7.659, 20.734], [-26.177, 6.388, 20.734], [-28.46, 5.117, 20.734], [-26.177, 8.93, 20.734], [-28.46, 7.659, 20.734], [-30.742, 6.388, 20.734], [-33.025, 5.117, 20.734], [-30.742, 8.93, 20.734], [-33.025, 7.659, 20.734], [-35.307, 6.388, 20.734], [-37.59, 5.117, 20.734], [-35.307, 8.93, 20.734], [-37.59, 7.659, 20.734], [-39.872, 6.388, 20.734], [-42.155, 5.117, 20.734], [-39.872, 8.93, 20.734], [-42.155, 7.659, 20.734], [-44.438, 6.388, 20.734], [-44.438, 8.93, 20.734], [-23.134, 6.388, 22.862], [-23.134, 8.93, 22.862], [-25.416, 7.659, 22.862], [-27.699, 6.388, 22.862], [-25.416, 5.117, 22.862], [-27.699, 8.93, 22.862], [-29.981, 7.659, 22.862], [-32.264, 6.388, 22.862], [-29.981, 5.117, 22.862], [-32.264, 8.93, 22.862], [-34.546, 7.659, 22.862], [-36.829, 6.388, 22.862], [-34.546, 5.117, 22.862], [-36.829, 8.93, 22.862], [-39.112, 7.659, 22.862], [-41.394, 6.388, 22.862], [-39.112, 5.117, 22.862], [-41.394, 8.93, 22.862], [-43.677, 7.659, 22.862], [-43.677, 5.117, 22.862]]}, "notes_on_the_results": {"warnings": ["The ceramic's top, from which the height is taken, is at its highest O, and 0.24 Å above the bare face's. Of the atoms in its outer 1 Å, 1 of 8 O has risen by 0.24 Å, 4 of 4 Zr have risen by 0.11 to 0.17 Å and 1 of 8 O has sunk by 0.11 Å. The rest have kept their heights within 0.1 Å."]}, "run_times": ["search of a film's placings with PET-MAD (176 atoms): 90 s on 16 vCPUs (Intel Xeon).", "r²SCAN+rVV10 relaxation of a slab, 5 runs (80 to 176 atoms): 59 to 477 s each on 16 vCPUs (AMD EPYC, Intel Xeon).", "r²SCAN+rVV10 levels of a slab (176 atoms): 113 s on 16 vCPUs (Intel Xeon)."]}